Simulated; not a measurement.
{"formula": "BaPd(SeO3)2", "space_group": "C2/c", "property": "orbital make-up of the electronic states", "method": {"name": "r²SCAN, with Löwdin's projections of the states", "program": "our DFT code", "known_error": "In our tests on 61 crystals, our DFT code and VASP agreed within 0.05 eV on a centre and 1 point on a share nine times in ten, but another choice of orbitals often changes a share by 10 to 60% of itself, and typically moves a centre by 0.1 eV, or by 0.3 for an early metal's d and 0.7 for a metal's p."}, "notes": ["Our DFT code projects the states on free atoms' orbitals, made orthogonal by Löwdin's method, and our own script averages over energy, so counts and shares are approximate.", "A shell's centre is the mean energy of the middle 80% of its filled states, over all its element's atoms, and its marks are the means around their 10% and 90% points. Its count includes its share of the bonds, so a formally empty shell has one too.", "What a shell has below the lowest energy that is counted, as in the 2s bands of N, O and F, is left out, so its count can be short.", "Energies are from the valence-band top, and states are counted down to −12 eV, or −17 for Ba 5p. A shell may have gaps between its marks, so its centre is a mean and needn't be a level. Weight in a distant band can pull a mark far out, and the centre too.", "The shares of the highest filled and the lowest empty state are means over any states that are degenerate with them. Those within 0.3 eV can differ, since a flatter band nearby can outweigh that state.", "The rest of the states lies in shells that aren't named, such as most elements' outer s, or in no orbital, as between the atoms. Most metals' empty p shells aren't projected on, so their neighbours' counts and shares take in part of that weight.", "The empty d shell of Ba is projected on for the shares, and not for the counts.", "The d shell of Ba is wide enough to take in part of the neighbours' states, so its weight in the filled states can be too high.", "These states are calculated without spin–orbit coupling, which would split Ba 5p and Se 4p.", "The remaining notes are on the crystal's structure and ground state.", "In our tests on compounds of Rh, Ir, Pd, Pt or Au with oxygen or a halogen, the gap in r²SCAN was typically 30 to 50% narrower than HSE06's, which may itself be too wide."], "structure": {"cell": {"a": 8.336, "b": 5.212, "c": 15.931, "beta": 91.34}, "sites": [["Ba", "4e", 0, 0.0342, 0.25], ["Pd", "4a", 0, 0, 0], ["Se", "8f", 0.1372, 0.4904, 0.0913], ["O", "8f", 0.0426, 0.2169, 0.6023], ["O", "8f", 0.0319, 0.2949, 0.4191], ["O", "8f", 0.1876, 0.441, 0.1924]], "relaxed_in": "r²SCAN", "starting_structure": "a calculated one from the Materials Project"}, "values": {"filled_shells": {"Ba 5p": {"electrons_per_atom": 5.9, "centre_eV": -11.32, "lower_mark_eV": -12.0, "upper_mark_eV": -10.3}, "Pd 4d": {"electrons_per_atom": 8.5, "centre_eV": -1.78, "lower_mark_eV": -5.4, "upper_mark_eV": -0.4}, "Se 4p": {"electrons_per_atom": 2.1, "centre_eV": -5.66, "lower_mark_eV": -7.1, "upper_mark_eV": -2.0}, "O 2p": {"electrons_per_atom": 4.9, "centre_eV": -3.63, "lower_mark_eV": -6.8, "upper_mark_eV": -1.4}}, "shares_within_0.3_eV_of_the_valence_band_top_percent": {"Pd 4d": 57, "O 2p": 30, "Se 4p": 4, "Ba 5d": 1, "the rest": 9}, "shares_within_0.3_eV_of_the_conduction_band_bottom_percent": {"Pd 4d": 52, "O 2p": 34, "Se 4p": 3, "Ba 5d": 1, "the rest": 10}, "shares_of_the_highest_filled_state_percent": {"Pd 4d": 55, "O 2p": 33, "Se 4p": 4, "the rest": 8}, "shares_of_the_lowest_empty_state_percent": {"Pd 4d": 52, "O 2p": 32, "Se 4p": 3, "Ba 5d": 2, "the rest": 11}}, "ground_state": {"method": "r²SCAN", "program": "our DFT code", "energy_above_hull_meV_per_atom": 0, "magnetic_order": "none"}, "notes_on_the_results": {"notes": ["The highest energy at which Ba 5p holds most of the states is −10.70 eV, and the next band begins 3.55 eV above that."]}, "run_times": {"this_property": ["Our DFT code, r²SCAN single point with density of states, 2 runs (20 atoms, 108 k-points, 676-point k-mesh for the density of states): 34 to 78 s each on 16 vCPUs.", "Of these, the runs added for the analysis of the shells used 9.1 vCPU-minutes.", "Of these, the runs added for the analysis of the band edges used 21 vCPU-minutes."]}}